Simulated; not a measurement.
{"formula": "RaNp2F11", "space_group": "Ibam", "property": "Bader charges", "method": {"name": "r²SCAN+U (U = 1 eV on Np), with Bader's analysis of the density", "program": "our DFT code", "known_error": "In our tests on over 100 crystals, our DFT code's and VASP's mean charges of an element differed by 0.01 e in the median, and by about 0.3 e at most, in perchlorates, where our DFT code's match a calculation with all the electrons."}, "notes": ["A Bader charge is not an oxidation state: in a salt it's usually smaller, and in an alloy it also counts how the atoms share the space.", "Our own script averages the atoms' charges, and gives any maximum of the density on a bond between two like atoms of a non-metal or metalloid to those atoms.", "Electrons between the atoms, as in an electride, count as an atom's unless the density has a maximum there.", "The values leave out spin–orbit coupling.", "The remaining notes are on the crystal's structure and ground state.", "Nearly all the compounds of Ra from which the hull is built are copies of like elements' compounds, so a missing competing phase is likelier than usual.", "The ground state's moments on neptunium are the spins alone, without the orbital moments that spin–orbit coupling brings. The real moments on neptunium, and their order, may be quite different, or they may vanish.", "r²SCAN+U can choose the wrong magnetic order, or give one to a crystal that really has none."], "caution": "The crystal's structure or ground state is in some doubt; see the notes after the results.", "values": {"mean_charges_e": {"Ra": 1.83, "Np": 2.99, "F": -0.71}, "mean_basin_volumes_Å3": {"Ra": 28.8, "Np": 15.4, "F": 16.6}}, "structure": {"cell": {"a": 8.466, "b": 10.783, "c": 12.611}, "sites": [["Ra", "4a", 0, 0, 0.25], ["Np", "8j", 0.1422, 0.321, 0], ["F", "4d", 0.5, 0, 0], ["F", "8j", 0.1355, 0.7164, 0], ["F", "16k", 0.0901, 0.197, 0.125], ["F", "16k", 0.2423, 0.0748, 0.3815]], "relaxed_in": "r²SCAN+U (U = 1 eV on Np)", "starting_structure": "a guess, made by putting other elements into another crystal's structure, with its cell estimated from like compounds, by learned potentials and a fit to DFT's volumes"}, "ground_state": {"method": "r²SCAN+U", "program": "our DFT code", "energy_above_hull_meV_per_atom": 0, "magnetic_order": "ferromagnetic", "kind_of_order_is_decided_in_this_method": false}, "notes_on_the_results": {"notes": ["The basins leave out 16% of the cell, where the density is under 0.001 electrons per bohr³.", "The remaining notes are on the crystal's structure and ground state.", "The magnetic order is undecided, since the lowest states are too close to rank with confidence.", "The ground state's Fermi level lies less than 0.1 eV above a gap of about 0.7 eV, with 2 electrons between them for every 28 atoms, and less than 0.1 eV below a gap of about 1.7 eV, with 2 holes between them for every 28 atoms.", "The crystal comes out as a metal with its U, which suits insulators: a U favours moments, and an order of charges or orbitals that would open a gap can be missed."]}, "run_times": {"this_property": ["Our DFT code, r²SCAN+U single point with Bader charges (28 atoms, 144 k-points, spin-polarised): 3.4 min on 16 vCPUs (Intel Xeon)."]}}